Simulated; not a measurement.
{"formula": "Tl2PaI2Br4", "space_group": "C2/m", "property": "magnetic ground state among collinear orders", "method": {"name": "r²SCAN+rVV10", "program": "dft", "known_error": "On compounds of Ce, Yb and the actinides in our tests, it told rightly whether a magnet has a net moment or is an antiferromagnet in 29 of 41, and gave moments to 30 of 43 that have no magnetic order. Its competing phases and elements may have used any of our builds. Put on one zero, their energies agreed within 0.13 meV per atom in nine of ten, but about one magnetic run in fifty ended in another state."}, "notes": ["The moments are spins alone, and a site's is that within a sphere whose radius is about 0.4 of its atom's shortest bond.", "The values with spin–orbit coupling rest on a further run, with no atom moved and the spins started along c. All the others leave it out.", "Few compounds of Pa have been made, so a missing competing phase is likelier than usual.", "A partly filled 5f shell has several states in r²SCAN, and a calculation can end in one that is up to 0.1 eV per atom above the lowest, with another gap and another ranking of the magnetic orders.", "The moments on protactinium are the spins alone, without the orbital moment, which opposes the spin and is usually as large or larger. The real moments on protactinium, and their order, may be quite different, or they may vanish.", "r²SCAN puts the filled 5f levels of protactinium too high and the empty ones too low, so the real gap may be much wider than r²SCAN's, as it was by 1.5 to 2 eV in our tests of three dioxides.", "With spin–orbit coupling a gap in r²SCAN+rVV10 is usually too narrow, so it needn't be nearer the real one than the gap without."], "caution": "Some of these results are doubtful; see the notes after them.", "structure": {"cell": {"a": 13.979, "b": 7.565, "c": 7.7, "beta": 124.47}, "sites": [["Tl", "4i", 0.2436, 0, 0.7923], ["Pa", "2a", 0, 0, 0], ["I", "4i", 0.2569, 0, 0.351], ["Br", "8j", 0.0449, 0.2554, 0.7938]], "relaxed_in": "r²SCAN+rVV10", "starting_structure": "a calculated one from the Alexandria database"}, "values": {"magnetic_order": "ferromagnetic", "kind_of_order_is_decided_in_this_method": false, "net_moment_μB_per_formula_unit": 1.0, "magnetisation_T": 0.035, "site_moments_μB": {"Pa": 0.97}, "with_spin_orbit": {"sizes_of_spin_moments_μB": {"Pa": 0.89}, "net_spin_moment_μB_per_formula_unit": 0.94}, "without_it_on_the_same_k_points": {"sizes_of_spin_moments_μB": {"Pa": 0.97}, "net_spin_moment_μB_per_formula_unit": 1.0}, "list_of_orders": [{"order": "spins opposed in all of the Pa–Pa pairs at 7.56 Å, none at 7.70 Å and half at 7.84 Å", "energy_meV_per_magnetic_atom": -0.1}, {"order": "spins opposed in none of the Pa–Pa pairs at 7.56 Å, none at 7.70 Å and all at 7.84 Å", "energy_meV_per_magnetic_atom": -0.1}, {"order": "spins opposed in all of the Pa–Pa pairs at 7.56 Å, all at 7.70 Å and half at 7.84 Å", "energy_meV_per_magnetic_atom": -0.1}, {"order": "spins opposed in none of the Pa–Pa pairs at 7.56 Å, all at 7.70 Å and none at 7.84 Å", "energy_meV_per_magnetic_atom": -0.1}, {"order": "parallel spins", "energy_meV_per_magnetic_atom": 0}]}, "ground_state": {"method": "r²SCAN+rVV10", "program": "dft", "energy_above_hull_meV_per_atom": 16}, "notes_on_the_results": {"notes": ["By their coarse meshes of k-points, the list's energies can be several meV off.", "The magnetic order is undecided, since the lowest states are too close to rank with confidence. One of them has opposed spins and no net moment, and the values are for another. The spins lie 7.6 Å or more apart and hardly couple, so they would be paramagnetic at all but the lowest temperatures.", "No state is clearly lower than this one, of those found from 11 collinear starts. The list's distances and energies, per Pa, are from rougher runs with fewer k-points, on the structure relaxed from parallel spins. With the full k-points, and relaxed only where that promised a gain, the best other state lies 0.1 meV per Pa lower. That is so slight that parallel spins are shown by convention. The gap depends on the order: in r²SCAN+rVV10 and on the same k-points, another state, with opposed spins and no net moment, has a gap that is 0.07 eV wider. The list leaves out further states, from 0.0 up."]}}